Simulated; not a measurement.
{"formula": "SrCdOSe", "space_group": "P6_3mc", "property": "spin–orbit splittings at the band edges", "method": {"name": "r²SCAN with spin–orbit coupling", "program": "dft", "known_error": "In our tests on 11 semiconductors with no atom heavier than tellurium, r²SCAN's split-off energies were typically 5% under the measured ones (in Carrier and Wei, arXiv:cond-mat/0403409), while its gaps are usually too narrow, and its spin splittings have had only one test against measurement (Sakano et al., arXiv:1205.3005)."}, "notes": ["The bands, and so the gap, were made self-consistent with spin–orbit coupling, with no atom moved.", "The remaining notes are on the crystal's structure and ground state.", "The gap of an oxide of Zn, Cd, In or tetravalent Sn in r²SCAN is often half the real one."], "values": {"r²SCAN_gap_without_the_coupling_eV": 1.97, "r²SCAN_gap_with_the_coupling_eV": 1.86, "valence_top_at": "Γ", "conduction_bottom_at": "Γ", "valence_spin_splitting_meV": 0, "valence_spin_splitting_coefficient_α_eV_Å": "under 0.05", "conduction_spin_splitting_meV": 0, "conduction_spin_splitting_coefficient_α_eV_Å": 0.19}, "structure": {"cell": {"a": 4.127, "c": 12.531}, "sites": [["Sr", "2b", "1/3", "2/3", 0], ["Cd", "2a", 0, 0, 0.2227], ["O", "2a", 0, 0, 0.0534], ["Se", "2b", "1/3", "2/3", 0.3157]], "relaxed_in": "r²SCAN", "starting_structure": "a calculated one from the Open Quantum Materials Database"}, "ground_state": {"method": "r²SCAN", "program": "dft", "energy_above_hull_meV_per_atom": 3, "magnetic_order": "none"}, "notes_on_the_results": {"notes": ["Without the coupling, neither edge is a threefold level that lies clear of the other bands, so no split-off energy is given.", "Spins at the valence edge: the band's two branches lie within 1 meV of each other. Near Γ they have no splitting that is linear in k, or one with a coefficient under 0.05 eV Å.", "Spins at the conduction edge: the band's two branches lie within 1 meV of each other. Near Γ they part by 2αk, with a linear coefficient α of 0.19 eV Å across [0 0 1] and next to nothing along it. The spins circle round the point at right angles to k, in Rashba's pattern. Their component along any one axis makes up at most 50% of their squared length, with each direction of k weighted by its splitting squared. Rashba's pattern makes up 100% of the spins' squared length, with the same weights."]}, "run_times": {"this_property": ["r²SCAN+SOC single point with band energies (8 atoms, 72 k-points, with a search for the band edges over many further k-points): 32 s on 16 vCPUs (Intel Xeon)."]}}